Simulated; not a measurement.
{"formula": "Tl2AcBiS4", "space_group": "P2/m", "property": "refractive index and optical absorption", "method": {"name": "r²SCAN with spin–orbit coupling, by independent particles, with the shift that would give HSE06's gap without the coupling, and without excitons, local fields or phonons", "program": "dft", "known_error": "In our tests it missed 15 measured gaps of compounds of Tl, Pb or Bi by 0.4 eV on average, mostly too low, and eight refractive indices were 4% too high."}, "notes": ["Each transition is smeared by 0.1 eV, which limits how well an onset is placed.", "The remaining notes are on the crystal's structure and ground state.", "The ground state's two gaps alone don't show whether spin–orbit coupling has inverted the bands.", "Without spin–orbit coupling, the gap in r²SCAN+rVV10 of a compound of Pb, Bi or Po can be far wider than the real one, as it is in PbTe and Bi₂Te₃.", "With spin–orbit coupling a gap in r²SCAN+rVV10 is usually too narrow, unless the bands are inverted, so it needn't be nearer the real one than the gap without."], "caution": "Some of these results are doubtful; see the notes after them.", "structure": {"cell": {"a": 7.352, "b": 4.259, "c": 7.765, "beta": 108.54}, "sites": [["Tl", "1a", 0, 0, 0], ["Tl", "1e", 0.5, 0.5, 0], ["Bi", "1f", 0, 0.5, 0.5], ["Ac", "1g", 0.5, 0, 0.5], ["S", "2m", 0.2278, 0, 0.7119], ["S", "2n", 0.2504, 0.5, 0.285]], "relaxed_in": "r²SCAN+rVV10", "starting_structure": "a calculated one from the Alexandria database"}, "values": {"refractive_index_at_long_wavelengths": 3.14, "electronic_permittivity": 9.84, "refractive_index_at_589_nm": 3.82, "refractive_index_at_589_nm_by_polarisation": {"at 39° from a": 3.74, "at 21° from c": 3.84, "along b": 3.88}, "birefringence_at_long_wavelengths": 0.079, "birefringence_at_589_nm": 0.15, "abbe_number": null, "onset_of_direct_absorption_at_1_per_μm_eV": 1.21, "onset_above_band_gap_eV": 0.48, "onset_of_direct_absorption_at_10_per_μm_eV": 2.0, "direct_absorption_at_589_nm_per_μm": 12, "efficiency_of_an_ideal_solar_cell_0.5_μm_thick_by_direct_absorption_percent": 16.0}, "ground_state": {"method": "r²SCAN+rVV10", "program": "dft", "energy_above_hull_meV_per_atom": 41, "magnetic_order": "none"}, "notes_on_the_results": {"notes": ["Every transition is moved up by 0.24 eV, which without the coupling would make the least direct gap 1.61 eV, as in HSE06. The coupling narrows r²SCAN's least direct gap by 0.57 eV, to 0.80 eV, which the shift makes 1.04 eV. It narrows r²SCAN's band gap by 0.54 eV, and the same change turns the 1.28 eV in HSE06 into 0.73 eV.", "The polarisations' onsets lie close together: their spread, from where one reaches 1 per μm to where all do, is 0.07 eV.", "Up to 8 eV, the mean ε₂, smoothed by 0.1 eV, has peaks of 11 at 2.8 eV and 11 at 3.5 eV.", "Light of 589 nm lies above the direct gap, so the index there is the real part of a complex one, which we haven't tested and which can change fast with the wavelength. The mean index rises by 0.2352 from 656 to 486 nm, for an Abbe number of 12.0, which doesn't count, since the crystal absorbs at or near those wavelengths.", "Sunlight (AM1.5G) offers 58.7 mA/cm² above the band gap of 0.73 eV, of which a film 500 nm thick on a mirror, with no reflection at its front, absorbs 39.1 by direct transitions. With only the radiative loss of a perfect absorber with that gap, a film's efficiency would be 16.0%. With so indirect a gap a real film also absorbs with a phonon's help, as silicon does, and could be far more efficient.", "Without the coupling, by the same functional and shift, absorption would reach 1 per μm at 1.85 eV, which is 0.57 eV above its band gap of 1.28 eV; the spread between polarisations would be 0.44 eV; at 589 nm the absorption would be 2.3 per μm and the index 3.52; a film's efficiency would be 17.2%."]}, "run_times": {"this_property": ["r²SCAN single point, 2 runs (8 atoms): 17 s (48 k-points) and 23 s (168 k-points) on 4 vCPUs (Intel Xeon).", "r²SCAN single point with band energies, 2 runs (8 atoms, 48 k-points): 24 s (bands at 41 k-points) and 34 s (bands at 109 k-points) on 4 vCPUs (Intel Xeon).", "HSE06 single point with band energies (8 atoms, 72 k-points, bands at 6 k-points): 15 s on 16 vCPUs (AMD EPYC).", "r²SCAN+SOC single point with band energies (8 atoms, 48 k-points, with a search for the band edges over many further k-points): 2.0 min on 16 vCPUs (AMD EPYC).", "r²SCAN+SOC single point with independent-particle optics (8 atoms, 252 k-points, 2,016-point k-mesh for the optics, 108 empty bands): 22 min on 32 vCPUs (Intel Xeon).", "r²SCAN single point with independent-particle optics (8 atoms, 252 k-points, 2,016-point k-mesh for the optics, 54 empty bands): 80 s on 16 vCPUs (AMD EPYC).", "r²SCAN single point with independent-particle optics (8 atoms, 80 k-points, 54 empty bands, k·p interpolation between the k-points): 9.4 min on 4 vCPUs (Intel Xeon).", "Together these used 13 vCPU-hours."]}}